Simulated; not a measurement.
{"formula": "SrTa2O6", "space_group": "Pnma", "property": "an insulator's quasiparticle gap, with spin–orbit coupling", "method": {"name": "G₀W₀ with spin–orbit coupling, starting from the crystal as relaxed in r²SCAN", "program": "dft", "run_in": "G₀W₀ with spin–orbit coupling", "as_run": ["G₀W₀ from r²SCAN, by the DFT code, on the structure that r²SCAN relaxed in the DFT code, with the screening's full dependence on frequency and without phonons. Each band edge is then moved as spin–orbit coupling moves it in r²SCAN."], "by_quantity": ["band gap, least direct gap: G₀W₀ from r²SCAN, plus r²SCAN's shift by spin–orbit coupling"], "in_general": "One step of many-body perturbation theory corrects the band edges, usually r²SCAN's. With elements beyond Ni, each then moves as spin–orbit coupling moves it in r²SCAN. Excitons and phonons are left out. On 23 heavy-atom crystals it missed measured gaps by 0.2 eV on average and 0.9 at worst, mostly too wide. Beyond those, CsF's was 0.8 too narrow. Copper's filled d levels make gaps about 1 eV too narrow, probably partly because our basis is incomplete. The DFT code calculates the quasiparticle levels, and r²SCAN's with and without the coupling. Our own scripts extrapolate the first in plane waves and k-points, interpolate them onto the crystal's denser bands, and add the coupling's effect.", "caveats": ["No parameter was fitted to measurement, but r²SCAN is G₀W₀'s usual start here because it came nearest to measured gaps in tests, which may have included this crystal."]}, "notes": ["G₀W₀ from r²SCAN, by the DFT code, on the structure that r²SCAN relaxed in the DFT code, with the screening's full dependence on frequency and without phonons. Each band edge is then moved as spin–orbit coupling moves it in r²SCAN."], "structure": {"cell": {"a": 11.044, "b": 7.638, "c": 5.625}, "sites": [["Sr", "4c", 0.0394, 0.25, 0.0378], ["Ta", "8d", 0.1426, 0.5043, 0.5354], ["O", "4c", 0.1461, 0.25, 0.4695], ["O", "4c", 0.3702, 0.25, 0.1384], ["O", "8d", 0.0242, 0.5337, 0.2819], ["O", "8d", 0.2134, 0.0489, 0.859]], "relaxed_in": "r²SCAN", "starting_structure": "a measured one from the Crystallography Open Database"}, "values": {"band_gap_by_G₀W₀_plus_r²SCAN's_shift_by_spin–orbit_coupling_in_eV": 5.27, "least_direct_gap_by_G₀W₀_plus_r²SCAN's_shift_by_spin–orbit_coupling_in_eV": 5.27, "excess_of_the_least_direct_gap_over_the_band_gap_by_G₀W₀_plus_r²SCAN's_shift_by_spin–orbit_coupling_in_eV": 0}, "notes_on_the_results": {"notes": ["Band gap in G₀W₀, with spin–orbit coupling: 5.27 eV, direct, at Γ. Other k-points, in another valley or along a flat band, lie so near an edge in energy that whether the gap is direct is too close to tell. Taken at face value, the valence band is 0.04 eV lower at the zone-boundary point k = (0.5, 0, 0) than at Γ. Here k is in the reciprocal axes of the conventional cell. Without the coupling the band gap is 5.30 eV. The steps and the error that follow are of that gap.", "In r²SCAN, G₀W₀'s two edge states lie 3.83 eV apart. With bare exact exchange in place of r²SCAN's exchange and correlation they would lie 14.0 eV apart, so screening takes back 8.7 eV. The quasiparticles' weights Z are 0.76 at the top and 0.81 at the bottom.", "Convergence: 16 k-points, with the screening and the empty bands cut off at 100 eV, give an unconverged 4.97 eV. Extrapolating the mesh, from 8 and 16 points, changes that by 0.00 eV. Extrapolating the basis, by runs with harder PAW files and cutoffs of up to 260 eV on a coarser mesh, and by a remainder that is fitted to higher cutoffs in small cells, changes it by +0.33 eV. The numerical error is about ±0.08 eV, mostly from the basis."], "on_the_method": {"caveats": ["The numerical error is about ±0.08 eV, mostly from the basis."], "uncertainty_of_the_calculation": {"band gap": "0.08 eV"}}}, "run_times": {"this_calculation": ["G₀W₀@r²SCAN quasiparticle energies with their ground state, 3 runs (36 atoms): from 47 s (8 k-points, 1,221 bands, 100 eV screening cutoff) to 7.0 min (16 k-points, 1,221 bands, 100 eV screening cutoff) on 16 vCPUs, summing to 12 min.", "G₀W₀@r²SCAN quasiparticle energies with their ground state, 2 runs (36 atoms, 2 k-points): 45 s (1,221 bands, 100 eV screening cutoff) and 84 s (1,359 bands, 105 eV screening cutoff) on 4 vCPUs (AMD EPYC).", "G₀W₀@r²SCAN quasiparticle energies with their ground state (36 atoms, 2 k-points, 4,717 bands, 260 eV screening cutoff): 3.9 min on 60 vCPUs (AMD EPYC).", "r²SCAN single point with band energies (36 atoms, 24 k-points, bands at 2 k-points): 19 s on 4 vCPUs (AMD EPYC).", "r²SCAN+SOC single point with band energies (36 atoms, 24 k-points, with a search for the band edges over many further k-points): 36 s on 16 vCPUs (AMD EPYC).", "Together these used 7.4 vCPU-hours."]}}